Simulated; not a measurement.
{"formula": "Y2Sc2Ge2N", "space_group": "I4/mmm", "property": "relaxed structure and formation energy", "method": {"name": "r²SCAN", "program": "dft", "known_error": "On alloys and other crystals with few anions or none in our tests, it missed measured formation enthalpies by 0.05 eV per atom and volumes by 1.5% on average. Its competing phases and elements may have used any of our builds. Put on one zero, their energies agreed within 0.13 meV per atom in nine of ten, but about one magnetic run in fifty ended in another state."}, "notes": ["A learned potential took the relaxation's first steps, and DFT finished it. No distortion of lower symmetry was looked for, except any that an order of spins or orbitals brings, so the crystal may be unstable against one.", "The hull is built from a list of measured and predicted phases of these elements, in the same method. Most of those were relaxed by a learned potential and then loosely by DFT, which in a few left the potential's cell as it was.", "In our tests the cohesive energies of 22 transition metals missed by 0.4 eV per atom on average, and a compound carries its elements' errors in proportion.", "The states at the Fermi level are averaged over about 0.1 eV.", "Our list of phases has no other structure of this formula, so none was compared."], "caution": "Some of these results are doubtful; see the notes after them.", "values": {"formation_energy_eV_per_atom": -1.338, "energy_above_hull_meV_per_atom": 0, "cohesive_energy_eV_per_atom": 5.46, "band_gap_eV": 0.0, "states_at_fermi_level_per_eV_per_atom": 0.62, "unenhanced_sommerfeld_coefficient_mJ_per_K2_per_mol_of_atoms": 1.45, "density_g_per_cm3": 5.07, "volume_Å3_per_atom": 19.98, "magnetic_order": "ferromagnetic", "kind_of_order_is_decided_in_this_method": false, "net_moment_μB_per_formula_unit": 0.84, "dimensions_of_bonding": 3, "is_polar": false, "nearest_neighbours_Å": {"Sc–N": 2.15, "Y–N": 2.55, "Sc–Ge": 2.95}, "neighbours": {"Y": "1 N at 2.55 Å, 5 Ge (1 at 3.02 and 4 at 3.08 Å) and 4 Sc at 3.33 Å", "Sc": "2 N at 2.15 Å (180° apart), 4 Ge at 2.95 Å, 4 Sc at 3.04 Å and 4 Y at 3.33 Å", "Ge": "4 Sc at 2.95 Å and 5 Y (1 at 3.02 and 4 at 3.08 Å)", "N": "4 Sc at 2.15 Å and 2 Y at 2.55 Å [NSc₄Y₂ octahedron]"}, "shortest_distances_of_other_pairs_Å": {"Y–Y": 3.93}, "lowest_mixture_of_other_formulas": [{"formula": "Y4Ge3", "space_group": "I-43d", "share_of_atoms": 0.333, "formation_energy_eV_per_atom": -1.013, "structure_is_by_analogy": true}, {"formula": "ScN", "space_group": "Fm-3m", "share_of_atoms": 0.286, "formation_energy_eV_per_atom": -2.18, "structure_is_from": "the Materials Project"}, {"formula": "Sc5Ge3", "space_group": "P6_3/mcm", "share_of_atoms": 0.229, "formation_energy_eV_per_atom": -0.919, "structure_is_from": "the Materials Project"}, {"formula": "Y5Ge3", "space_group": "P6_3/mcm", "share_of_atoms": 0.152, "formation_energy_eV_per_atom": -0.927, "structure_is_from": "the Materials Project"}], "energy_above_that_mixture_meV_per_atom": -26}, "structure": {"cell": {"a": 4.293, "c": 15.18}, "sites": [["Y", "4e", 0, 0, 0.1678], ["Sc", "4c", 0, 0.5, 0], ["Ge", "4e", 0, 0, 0.367], ["N", "2a", 0, 0, 0]], "relaxed_in": "r²SCAN", "before_relaxation": {"source": "a guess, made by putting other elements into another crystal's structure, and relaxing or resizing it with learned potentials", "space_group": "I4/mmm", "cell": {"a": 4.303, "c": 15.154}, "sites": [["Y", "4e", 0, 0, 0.1677], ["Sc", "4c", 0, 0.5, 0], ["Ge", "4e", 0, 0, 0.3676], ["N", "2a", 0, 0, 0]]}}, "notes_on_the_results": {"notes": ["The formation energy is relative to hcp Y (ferromagnetic in r²SCAN, unlike the real metal; the moments lower that metal by about 40 meV per Y atom), hcp Sc (ferromagnetic in r²SCAN, unlike the real metal; the moments lower that metal by about 40 meV per Sc atom), diamond Ge and N₂ molecules.", "The relaxed crystal is itself among the listed phases, one built by analogy with a form of Y₂Sc₂Ge₂C.", "The magnetic order is undecided, since the lowest states are too close to rank with confidence. DFT often gives a metal weak moments that the real one lacks, so this one's may not be real."]}, "run_times": {"relaxation_and_ground_state": ["The learned potential PET-MAD, first guess at the structure, which DFT may not use (7 atoms): 10 s on 4 vCPUs (Intel Xeon).", "r²SCAN single point, 11 runs: from 10 s to 50 s (both of those: 7 atoms, 243 k-points, spin-polarised, light settings) on 4 vCPUs (Intel Xeon), summing to 4.7 min.", "r²SCAN single point, 2 runs (14 atoms, 128 k-points, spin-polarised, light settings): 7 to 18 s each on 16 vCPUs.", "r²SCAN relaxation, 3 runs (7 atoms): from 5 s (288 k-points, spin-polarised, 5 steps) to 9 s (800 k-points, spin-polarised, 4 steps) on 16 vCPUs (AMD EPYC), summing to 19 s.", "r²SCAN relaxation (7 atoms, 288 k-points, 4 steps): 23 s on 4 vCPUs (Intel Xeon).", "r²SCAN single point with band energies (7 atoms, 800 k-points, bands at 172 k-points, spin-polarised): 9 s on 16 vCPUs (AMD EPYC).", "Together these used 35 vCPU-minutes."]}}